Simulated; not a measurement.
{"film": "amorphous ZrO₂", "guest": "Re", "method": "Plane-wave PAW DFT in our DFT code, at Γ, in fixed periodic cells with one added atom of the guest. Many starts were proposed by a learned potential, and r²SCAN found every structure here, with a cutoff of 330 eV, coarse grids and a held total spin. Energies are single points at those structures, with a free spin and the program's search for lower electronic states, in r²SCAN, r²SCAN+rVV10 and PBEsol at 570 eV, and in HSE06 and DD-PBE0 at 510 eV. (The cutoffs are smooth, and the program's warnings quote their upper ends, 10% higher.) Another method may prefer another site, spin or path than r²SCAN's. DD-PBE0 is PBE0 with 1/ε∞ of exact exchange, here 0.22. A full shell with a wide gap was tested for a magnetic state only in r²SCAN. There is no spin–orbit coupling, and no thermal or zero-point term. A cell's highest filled and lowest empty Kohn–Sham levels are given where they lie at the guest, shifted for its images, which can put them outside the gap.", "cells": "The film is modelled by 6 periodic cells, with no surface, which were chosen from 12 for a low energy and a wide gap. First the learned potential PET-MAD-S 1.6 quenched them from the melt at a median rate of about 70 K/ps, with springs to keep hot anions from pairing. r²SCAN, in an earlier build of our DFT code, then aged each by keeping whichever of over 100 local disturbances lowered it, and r²SCAN+rVV10 relaxed it to zero stress. This record uses 3 of them.", "check_against_measurements": "We found no measured energy of solution or charge level to check these against. Ten ions' bonds in silica, two silicate glasses and As₂Se₃ were a mean of 3.7% from those in X-ray absorption, and mostly too long, which missed our mark of 3%. The measured ions have compensating charges nearby, which these lack, and six are in a glass of another composition.", "known_errors": "Cells scatter by a median 0.14 eV, and in 10 trials another seed's first search moved the stablest energy by a mean of 0.15 eV (each about 6% of a typical one), and at worst by 0.65 eV. In cells four times as large, 9 energies at charge +1 moved by a mean of 0.02 eV (about 1%), 16 at +2 by 0.10 eV (2%), and 10 at higher charges by 0.25 eV (5%), and at worst by 0.53 eV. About a tenth of charged sites have a potential that is centred away from the guest, and can be further off. VASP's r²SCAN, at the same structures, differed from 21 energies of solution by a mean of 0.04 eV (1.5%). A search twice as hard found a site over 0.1 eV lower for 16 of 81 charges, and ended that much higher for 3. Real films have rarer and deeper sites, and other defects, than a few small cells do, and their density may differ.", "film_alone": {"atoms_in_a_cell": {"O": 72, "Zr": 36}, "density_g_per_cm3": 5.51, "r²SCAN_permittivity_at_Γ_as_a_median_of_three_cells": {"static": 21.48, "optical": 4.61}, "gap_at_Γ_eV": {"r²SCAN": 4.1, "r²SCAN+rVV10": 4.09, "PBEsol": 3.59, "HSE06": 5.17, "DD-PBE0": 5.66}}, "definitions": "An energy of solution is that of moving one atom from its own crystal (hcp Re, relaxed in each semilocal method on a dense mesh), or from the vacuum, to the lowest site found in a cell. Any electrons go to or from the middle of that method's gap. A real contact sets another Fermi level, and each eV higher adds the charge × 1 eV, so a negative energy needn't mean that the metal dissolves. A charge is the whole cell's, and needn't be the guest's oxidation state. Its images are corrected by Kumagai and Oba's scheme. Charges from 0 to +6 were tried. A learned potential relaxed over 100 starts in a cell, in its voids and its bonds, and at each charge r²SCAN relaxed the lowest few and some others. In cell 1 r²SCAN also started from low sites found there for Sc, Au and Pt. In cell 2 r²SCAN also started from low sites found there for Sc, Mo and Nb. In cell 3 r²SCAN also started from low sites found there for Cr, Sn and Ge. The guest replaces no atom, so a slow reaction with the film could end lower. A charge has values only if r²SCAN leaves no loose electron, hole or spin in the film in at least half of the cells, though the film's own bonds may take up or give a pair of electrons. A level under 0 or over the gap lies in a band. Two of the film's atoms count as bonded up to 0.33 Å over their covalent radii's sum, unless both are Si, Ge, B or P and they share two or more N, O or C neighbours. A bond is listed as broken or made only if their distance also changes by over 0.5 Å, and a metal's contacts with metals, Si or Ge aren't listed.", "stablest_charge_at_mid-gap": {"r²SCAN": "+4", "r²SCAN+rVV10": "+4", "PBEsol": "+4", "HSE06": "+4", "DD-PBE0": "+4"}, "its_mean_energy_of_solution_eV": {"from_its_crystal": {"r²SCAN": 0.74, "r²SCAN+rVV10": 0.62, "PBEsol": 1.33}, "from_the_free_atom": {"r²SCAN": -6.76, "r²SCAN+rVV10": -7.34, "PBEsol": -7.46, "HSE06": -6.84, "DD-PBE0": -6.8}}, "references'_moments_μB": {"the_free_atom": 5.0}, "mean_charge_levels_over_the_valence_edge_eV": {"r²SCAN": {"+6/+5": 1.02, "+5/+4": 1.53, "+4/+3": 2.54, "+3/+2": 2.83, "+2/+1": 3.06, "+1/0": 3.26}, "r²SCAN+rVV10": {"+6/+5": 1.01, "+5/+4": 1.52, "+4/+3": 2.53, "+3/+2": 2.82, "+2/+1": 3.05, "+1/0": 3.24}, "PBEsol": {"+6/+5": 1.04, "+5/+4": 1.56, "+4/+3": 2.02, "+3/+2": 2.31, "+2/+1": 2.61, "+1/0": 3.11}, "HSE06": {"+6/+5": 1.54, "+5/+4": 2.1, "+4/+3": 3.29, "+3/+2": 3.56, "+2/+1": 3.85, "+1/0": 4.05}, "DD-PBE0": {"+6/+5": 1.79, "+5/+4": 2.35, "+4/+3": 3.49, "+3/+2": 3.77, "+2/+1": 4.05, "+1/0": 4.27}}, "methods_agree_on": {"the_stablest_charge": true, "the_sign_from_its_crystal": true, "the_sign_from_the_free_atom": true}, "by_charge": {"0": {"mean_from_its_crystal_eV": {"r²SCAN": 4.23, "r²SCAN+rVV10": 4.08, "PBEsol": 4.18}, "mean_from_the_free_atom_eV": {"r²SCAN": -3.27, "r²SCAN+rVV10": -3.88, "PBEsol": -4.61, "HSE06": -2.44, "DD-PBE0": -2.53}, "r²SCAN_lowest_sites": {"cell 1": {"from_its_crystal_eV": 4.25, "film's_bonds_changed": {"broken": {"Zr–O": 5}, "made": {"Zr–O": 4}}, "neighbours_Å": "O 2.08, O 2.14, O 2.14, O 2.23, O 2.23, Zr 2.68", "guest's_Bader_charge_e": 0.66, "cell's_moment_μB": 1.0, "guest's_Hirshfeld_moment_μB": 0.6, "highest_filled_level": {"over_the_film's_valence_edge_eV": 2.83, "share_on_the_guest": 0.43}, "lowest_empty_level": {"over_the_film's_valence_edge_eV": 3.8, "share_on_the_guest": 0.33}, "atoms_within_3.6_Å_of_the_guest_xyz": "O -1.35 -1.44 0.64; O 1.50 -0.25 -1.50; O -1.87 1.03 0.13; O 1.34 1.69 0.59; O 1.69 -1.05 1.02; Zr -0.60 2.01 1.67; Zr -1.09 2.17 -1.44; Zr -2.72 -0.75 -0.87; Zr 1.97 -2.20 -0.91; Zr 0.03 -0.77 -2.99; O -1.59 0.35 2.76; Zr 2.48 0.66 1.96; O 0.16 1.43 -2.94; O 0.46 -2.54 -2.21; O 0.70 -3.31 0.53; O -0.63 3.46 0.11; O 0.70 1.40 3.21; O -2.06 -0.52 -2.87"}, "cell 2": {"from_its_crystal_eV": 4.49, "film's_bonds_changed": {"made": {"Zr–O": 1}}, "neighbours_Å": "O 2.07, O 2.07, O 2.10, O 2.13, Zr 2.61, O 2.63", "guest's_Bader_charge_e": 0.69, "cell's_moment_μB": 1.0, "guest's_Hirshfeld_moment_μB": 0.81, "highest_filled_level": {"over_the_film's_valence_edge_eV": 2.6, "share_on_the_guest": 0.59}, "atoms_within_3.6_Å_of_the_guest_xyz": "O -1.68 -1.14 0.38; O -1.49 1.23 -0.75; O 1.40 -0.67 1.42; O 1.84 0.67 -0.84; Zr -0.41 -1.40 2.17; O 0.97 -1.98 -1.42; Zr -2.53 0.78 1.05; Zr 2.30 1.19 1.26; Zr -0.53 3.12 -0.07; O 0.04 0.32 -3.19; O 0.21 2.62 -1.95; O 0.20 -3.17 1.11; Zr 2.91 -1.28 -1.15; O -1.52 2.59 1.72; O 1.50 3.06 0.74; O -2.07 -0.27 2.82"}, "cell 3": {"from_its_crystal_eV": 3.96, "film's_bonds_changed": {"broken": {"Zr–O": 1}, "made": {"Zr–O": 1}}, "neighbours_Å": "O 2.10, O 2.11, O 2.17, O 2.17", "guest's_Bader_charge_e": 0.64, "cell's_moment_μB": 1.0, "guest's_Hirshfeld_moment_μB": 0.91, "highest_filled_level": {"over_the_film's_valence_edge_eV": 2.3, "share_on_the_guest": 0.51}, "lowest_empty_level": {"over_the_film's_valence_edge_eV": 3.72, "share_on_the_guest": 0.49}, "atoms_within_3.6_Å_of_the_guest_xyz": "O 1.71 1.16 0.39; O -1.34 -1.62 -0.22; O -1.47 1.00 1.25; O 1.39 -1.14 -1.23; Zr 0.10 2.40 1.37; Zr 2.59 -0.79 0.85; Zr 0.31 -2.92 -0.58; Zr 1.63 1.97 -1.57; O -1.54 -0.20 -2.65; O 0.05 3.23 -0.82; O 0.08 1.34 3.22; O -1.56 -1.46 2.86"}}}, "+1": {"mean_from_its_crystal_eV": {"r²SCAN": 3.02, "r²SCAN+rVV10": 2.89, "PBEsol": 2.87}, "mean_from_the_free_atom_eV": {"r²SCAN": -4.48, "r²SCAN+rVV10": -5.07, "PBEsol": -5.92, "HSE06": -3.9, "DD-PBE0": -3.97}, "r²SCAN_lowest_sites": {"cell 1": {"from_its_crystal_eV": 3.16, "charge_correction_in_that_eV": 0.05, "film's_bonds_changed": {"broken": {"Zr–O": 7}, "made": {"Zr–O": 4}}, "neighbours_Å": "O 2.00, O 2.10, O 2.11, O 2.17, O 2.22, Zr 2.69", "guest's_Bader_charge_e": 0.97, "cell's_moment_μB": 0, "highest_filled_level": {"over_the_film's_valence_edge_eV": 2.05, "share_on_the_guest": 0.49}, "lowest_empty_level": {"over_the_film's_valence_edge_eV": 3.45, "share_on_the_guest": 0.38}, "atoms_within_3.6_Å_of_the_guest_xyz": "O -1.33 -1.42 0.49; O 1.45 -0.19 -1.50; O -1.84 1.03 -0.05; O 1.66 -1.03 0.94; O 1.33 1.71 0.50; Zr -0.59 2.10 1.58; Zr -1.08 2.23 -1.55; O -1.54 0.38 2.58; Zr -2.79 -0.73 -0.97; Zr 1.98 -2.16 -0.97; Zr 0.06 -0.72 -3.10; Zr 2.49 0.70 1.87; O 0.42 -2.46 -2.22; O 0.18 1.47 -3.02; O 0.71 -3.30 0.44; O 0.71 1.45 3.10; O -2.00 -0.42 -2.91; O -0.62 3.50 0.00"}, "cell 2": {"from_its_crystal_eV": 3.18, "charge_correction_in_that_eV": 0.05, "film's_bonds_changed": {"broken": {"Zr–O": 11}, "made": {"Zr–O": 11}}, "neighbours_Å": "O 2.01, O 2.04, O 2.10, O 2.13, O 2.25, O 2.49", "guest's_Bader_charge_e": 1.24, "cell's_moment_μB": 0, "highest_filled_level": {"over_the_film's_valence_edge_eV": 2.95, "share_on_the_guest": 0.53}, "atoms_within_3.6_Å_of_the_guest_xyz": "O -1.41 -1.16 0.83; O -0.47 1.69 -1.04; O 0.81 0.13 1.93; O -0.80 -1.15 -1.61; O 1.97 1.06 -0.21; O 1.74 -1.66 -0.63; Zr -1.47 2.34 0.65; Zr -2.66 -0.76 -0.93; Zr 0.90 -1.11 -2.62; O 0.53 2.74 1.40; Zr 1.47 1.91 -2.09; Zr 2.36 1.52 1.73; O -3.18 1.15 0.03; O 0.18 0.90 -3.39; O 2.56 0.11 -2.49"}, "cell 3": {"from_its_crystal_eV": 2.72, "charge_correction_in_that_eV": -0.02, "film's_bonds_changed": {"broken": {"Zr–O": 17}, "made": {"Zr–O": 17}}, "neighbours_Å": "O 2.04, O 2.04, O 2.08, O 2.13, O 2.30", "guest's_Bader_charge_e": 1.06, "cell's_moment_μB": 0, "highest_filled_level": {"over_the_film's_valence_edge_eV": 2.58, "share_on_the_guest": 0.53}, "atoms_within_3.6_Å_of_the_guest_xyz": "O 1.82 -0.66 -0.66; O -0.02 0.53 -1.97; O 1.08 0.41 1.73; O -0.33 -1.67 1.28; O -1.51 1.06 1.38; Zr 0.83 -1.51 -2.25; Zr -1.17 2.22 -1.65; Zr -2.14 -0.82 1.97; O 0.58 2.97 -0.61; Zr -1.16 -2.96 -0.17; O -2.90 1.09 -1.39; Zr -0.09 1.67 3.00; Zr 1.07 -1.71 2.87; O -2.50 -2.08 -1.40"}}}, "+2": {"mean_from_its_crystal_eV": {"r²SCAN": 2.01, "r²SCAN+rVV10": 1.88, "PBEsol": 2.06}, "mean_from_the_free_atom_eV": {"r²SCAN": -5.49, "r²SCAN+rVV10": -6.08, "PBEsol": -6.73, "HSE06": -5.16, "DD-PBE0": -5.19}, "r²SCAN_lowest_sites": {"cell 1": {"from_its_crystal_eV": 2.61, "charge_correction_in_that_eV": 0.23, "film's_bonds_changed": {"broken": {"Zr–O": 4}, "made": {"Zr–O": 2}}, "neighbours_Å": "O 2.06, O 2.06, O 2.09, O 2.10, O 2.19, O 2.20, Zr 2.67", "guest's_Bader_charge_e": 1.44, "cell's_moment_μB": 1.0, "guest's_Hirshfeld_moment_μB": 0.75, "highest_filled_level": {"over_the_film's_valence_edge_eV": 1.69, "share_on_the_guest": 0.47}, "lowest_empty_level": {"over_the_film's_valence_edge_eV": 3.05, "share_on_the_guest": 0.5}, "atoms_within_3.6_Å_of_the_guest_xyz": "O -1.47 0.91 -1.12; O -1.41 -1.50 -0.01; O 1.06 -0.18 -1.79; O 1.73 -1.04 0.59; O -1.28 0.31 1.74; O 1.39 1.70 0.07; Zr -0.50 2.28 1.31; Zr 0.18 2.08 -1.70; Zr 2.56 0.70 1.55; Zr -2.72 -0.72 -1.55; O 0.76 1.50 2.75; Zr 1.94 -2.14 -1.46; O -0.60 -2.11 2.50; O 0.70 -3.26 -0.11; Zr 1.22 -2.73 1.82; Zr -2.62 -1.46 1.85; Zr -0.26 -0.30 3.55; O -0.46 3.53 -0.35"}, "cell 2": {"from_its_crystal_eV": 2.0, "charge_correction_in_that_eV": 0.23, "film's_bonds_changed": {"broken": {"Zr–O": 11}, "made": {"Zr–O": 11}}, "neighbours_Å": "O 1.99, O 2.06, O 2.13, O 2.14, O 2.18, O 2.20", "guest's_Bader_charge_e": 1.58, "cell's_moment_μB": 1.0, "guest's_Hirshfeld_moment_μB": 0.73, "highest_filled_level": {"over_the_film's_valence_edge_eV": 2.7, "share_on_the_guest": 0.53}, "lowest_empty_level": {"over_the_film's_valence_edge_eV": 3.74, "share_on_the_guest": 0.43}, "atoms_within_3.6_Å_of_the_guest_xyz": "O -1.57 -0.89 0.83; O -0.71 1.72 -0.87; O -0.94 -1.05 -1.60; O 0.73 0.29 1.99; O 1.52 -1.48 -0.51; O 1.85 1.18 -0.17; Zr 0.77 -0.98 -2.63; Zr -2.81 -0.64 -0.95; Zr -1.64 2.59 0.75; Zr 1.31 2.04 -2.02; O 0.40 2.88 1.44; Zr 2.24 1.69 1.79; O 2.42 0.23 -2.45; O 0.44 -2.56 2.28; Zr 3.41 -0.31 -0.67; O 0.01 1.06 -3.33; O -3.28 1.29 0.07"}, "cell 3": {"from_its_crystal_eV": 1.43, "charge_correction_in_that_eV": 0.04, "film's_bonds_changed": {"broken": {"Zr–O": 17}, "made": {"Zr–O": 19}}, "neighbours_Å": "O 2.05, O 2.08, O 2.12, O 2.15, O 2.25, O 2.37", "guest's_Bader_charge_e": 1.48, "cell's_moment_μB": 1.0, "guest's_Hirshfeld_moment_μB": 0.83, "highest_filled_level": {"over_the_film's_valence_edge_eV": 2.51, "share_on_the_guest": 0.56}, "lowest_empty_level": {"over_the_film's_valence_edge_eV": 3.67, "share_on_the_guest": 0.45}, "atoms_within_3.6_Å_of_the_guest_xyz": "O 0.95 0.09 1.82; O 1.76 -0.86 -0.71; O -0.18 0.19 -2.11; O -0.56 -1.83 1.00; O -1.62 0.70 1.39; O 0.43 2.27 -0.50; Zr -1.36 1.88 -1.70; Zr 0.65 -1.81 -2.18; Zr -2.34 -1.19 1.98; Zr -0.26 1.34 3.04; O -3.06 0.68 -1.34; Zr 0.88 -2.02 2.84"}}}, "+3": {"mean_from_its_crystal_eV": {"r²SCAN": 1.24, "r²SCAN+rVV10": 1.1, "PBEsol": 1.55}, "mean_from_the_free_atom_eV": {"r²SCAN": -6.27, "r²SCAN+rVV10": -6.86, "PBEsol": -7.24, "HSE06": -6.14, "DD-PBE0": -6.13}, "r²SCAN_lowest_sites": {"cell 1": {"from_its_crystal_eV": 2.12, "charge_correction_in_that_eV": 0.63, "film's_bonds_changed": {"broken": {"Zr–O": 5}, "made": {"Zr–O": 4}}, "neighbours_Å": "O 2.00, O 2.07, O 2.10, O 2.10, O 2.14, O 2.18", "guest's_Bader_charge_e": 1.86, "cell's_moment_μB": 2.0, "guest's_Hirshfeld_moment_μB": 1.56, "highest_filled_level": {"over_the_film's_valence_edge_eV": 1.68, "share_on_the_guest": 0.46}, "lowest_empty_level": {"over_the_film's_valence_edge_eV": 2.96, "share_on_the_guest": 0.5}, "atoms_within_3.6_Å_of_the_guest_xyz": "O -0.34 -0.35 -1.94; O 0.99 0.16 1.81; O 1.22 -1.60 -0.60; O 1.59 1.06 -0.86; O -1.69 -0.89 0.96; O -1.12 1.54 1.06; O -0.81 2.19 -1.50; Zr -2.80 0.57 -0.15; Zr -1.07 0.18 2.79; Zr 2.03 -0.30 -2.39; Zr 2.89 1.33 0.80; Zr -0.31 -2.48 -2.18; O 1.62 3.05 0.60; O -2.32 -2.17 -1.68"}, "cell 2": {"from_its_crystal_eV": 1.07, "charge_correction_in_that_eV": 0.57, "film's_bonds_changed": {"broken": {"Zr–O": 10}, "made": {"Zr–O": 9}}, "neighbours_Å": "O 2.00, O 2.01, O 2.07, O 2.08, O 2.10, O 2.18", "guest's_Bader_charge_e": 1.91, "cell's_moment_μB": 2.0, "guest's_Hirshfeld_moment_μB": 1.48, "highest_filled_level": {"over_the_film's_valence_edge_eV": 2.03, "share_on_the_guest": 0.54}, "lowest_empty_level": {"over_the_film's_valence_edge_eV": 3.24, "share_on_the_guest": 0.44}, "atoms_within_3.6_Å_of_the_guest_xyz": "O -0.85 1.68 -0.68; O -1.67 -0.73 0.84; O 1.43 -1.43 -0.46; O -0.98 -0.98 -1.55; O 0.67 0.37 1.96; O 1.80 1.23 -0.18; Zr 0.69 -0.93 -2.65; Zr -2.90 -0.52 -0.94; Zr 1.27 2.11 -2.04; O 0.29 2.94 1.45; Zr 2.18 1.78 1.80; O 0.31 -2.45 2.27; Zr -1.80 2.73 0.82; O 2.32 0.27 -2.45; Zr 3.35 -0.24 -0.66; O -0.09 1.16 -3.29"}, "cell 3": {"from_its_crystal_eV": 0.52, "charge_correction_in_that_eV": 0.26, "film's_bonds_changed": {"broken": {"Zr–O": 18}, "made": {"Zr–O": 19}}, "neighbours_Å": "O 2.02, O 2.04, O 2.10, O 2.12, O 2.15, O 2.20", "guest's_Bader_charge_e": 1.85, "cell's_moment_μB": 2.0, "guest's_Hirshfeld_moment_μB": 1.56, "highest_filled_level": {"over_the_film's_valence_edge_eV": 1.95, "share_on_the_guest": 0.52}, "lowest_empty_level": {"over_the_film's_valence_edge_eV": 3.19, "share_on_the_guest": 0.48}, "atoms_within_3.6_Å_of_the_guest_xyz": "O 1.63 -0.96 -0.73; O 0.93 0.01 1.81; O -0.60 -1.83 0.84; O -0.34 0.04 -2.10; O -1.60 0.60 1.30; O 0.35 2.10 -0.53; Zr -1.45 1.79 -1.78; Zr 0.58 -1.91 -2.27; Zr -0.30 1.29 2.98; Zr -2.39 -1.29 1.94; O -3.13 0.60 -1.37; Zr 0.85 -2.08 2.80"}}}, "+4": {"mean_from_its_crystal_eV": {"r²SCAN": 0.74, "r²SCAN+rVV10": 0.62, "PBEsol": 1.33}, "mean_from_the_free_atom_eV": {"r²SCAN": -6.76, "r²SCAN+rVV10": -7.34, "PBEsol": -7.46, "HSE06": -6.84, "DD-PBE0": -6.8}, "r²SCAN_lowest_sites": {"cell 1": {"from_its_crystal_eV": 1.72, "charge_correction_in_that_eV": 1.05, "film's_bonds_changed": {"broken": {"Zr–O": 7}, "made": {"Zr–O": 7}}, "neighbours_Å": "O 1.96, O 2.01, O 2.03, O 2.04, O 2.14, O 2.18", "guest's_Bader_charge_e": 2.2, "cell's_moment_μB": 3.0, "guest's_Hirshfeld_moment_μB": 2.16, "highest_filled_level": {"over_the_film's_valence_edge_eV": 1.07, "share_on_the_guest": 0.55}, "lowest_empty_level": {"over_the_film's_valence_edge_eV": 2.94, "share_on_the_guest": 0.41}, "atoms_within_3.6_Å_of_the_guest_xyz": "O 1.82 0.28 -0.67; O 0.46 1.42 1.35; O -0.49 0.71 -1.84; O -0.27 -1.77 -0.98; O -2.06 0.31 0.49; O 0.79 -1.32 1.55; Zr -0.87 -1.14 -2.80; Zr 1.19 -2.97 -0.16; Zr -1.55 1.45 2.43; Zr 1.70 0.14 2.82; Zr 1.70 1.01 -2.66; Zr 2.37 2.47 0.26; O -2.36 -2.25 1.39; O 1.54 2.78 -1.64"}, "cell 2": {"from_its_crystal_eV": 0.5, "charge_correction_in_that_eV": 0.98, "film's_bonds_changed": {"broken": {"Zr–O": 4}, "made": {"Zr–O": 5}}, "neighbours_Å": "O 1.92, O 2.00, O 2.07, O 2.10, O 2.10, O 2.12", "guest's_Bader_charge_e": 2.28, "cell's_moment_μB": 3.0, "guest's_Hirshfeld_moment_μB": 2.22, "highest_filled_level": {"over_the_film's_valence_edge_eV": 1.29, "share_on_the_guest": 0.55}, "lowest_empty_level": {"over_the_film's_valence_edge_eV": 3.16, "share_on_the_guest": 0.47}, "atoms_within_3.6_Å_of_the_guest_xyz": "O -1.29 -0.20 -1.40; O 0.70 1.62 -0.95; O -1.51 1.23 0.70; O -0.67 -1.71 1.01; O 0.97 0.93 1.62; O 1.31 -1.52 -0.68; Zr 1.33 2.88 0.51; Zr -2.29 1.82 -1.33; Zr -0.85 1.48 2.77; Zr 0.45 -3.30 0.29"}, "cell 3": {"from_its_crystal_eV": 0.01, "charge_correction_in_that_eV": 0.54, "film's_bonds_changed": {"broken": {"Zr–O": 19}, "made": {"Zr–O": 20}}, "neighbours_Å": "O 1.99, O 2.00, O 2.00, O 2.06, O 2.09, O 2.14", "guest's_Bader_charge_e": 2.24, "cell's_moment_μB": 3.0, "guest's_Hirshfeld_moment_μB": 2.17, "highest_filled_level": {"over_the_film's_valence_edge_eV": 1.16, "share_on_the_guest": 0.55}, "lowest_empty_level": {"over_the_film's_valence_edge_eV": 2.8, "share_on_the_guest": 0.47}, "atoms_within_3.6_Å_of_the_guest_xyz": "O 0.93 0.05 1.76; O 1.55 -0.97 -0.82; O -0.61 -0.17 -1.90; O -0.63 -1.82 0.72; O -1.60 0.60 1.21; O 0.29 2.02 -0.63; Zr -1.54 1.76 -1.89; Zr 0.55 -1.95 -2.41; Zr -0.34 1.35 2.89; Zr -2.43 -1.31 1.87; Zr 0.84 -2.08 2.74; O -3.21 0.61 -1.43"}}}, "+5": {"mean_from_its_crystal_eV": {"r²SCAN": 1.26, "r²SCAN+rVV10": 1.14, "PBEsol": 1.56}, "mean_from_the_free_atom_eV": {"r²SCAN": -6.24, "r²SCAN+rVV10": -6.82, "PBEsol": -7.22, "HSE06": -6.36, "DD-PBE0": -6.32}, "r²SCAN_lowest_sites": {"cell 1": {"from_its_crystal_eV": 2.28, "charge_correction_in_that_eV": 1.64, "film's_bonds_changed": {"broken": {"Zr–O": 8}, "made": {"Zr–O": 7}}, "neighbours_Å": "O 1.87, O 1.94, O 1.98, O 2.01, O 2.03, O 2.12", "guest's_Bader_charge_e": 2.53, "cell's_moment_μB": 2.0, "guest's_Hirshfeld_moment_μB": 1.42, "highest_filled_level": {"over_the_film's_valence_edge_eV": 0.66, "share_on_the_guest": 0.52}, "lowest_empty_level": {"over_the_film's_valence_edge_eV": 1.84, "share_on_the_guest": 0.51}, "atoms_within_3.6_Å_of_the_guest_xyz": "O 1.68 0.45 -0.67; O 0.74 -1.17 1.35; O -1.91 0.38 0.38; O -0.25 -1.72 -1.02; O 0.43 1.46 1.34; O -0.49 0.74 -1.92; Zr -0.86 -1.09 -2.87; Zr 1.16 -3.01 -0.23; Zr -1.54 1.52 2.42; Zr 1.69 0.21 2.81; Zr 1.66 1.08 -2.73; Zr 2.36 2.53 0.23; O -2.38 -2.18 1.31"}, "cell 2": {"from_its_crystal_eV": 0.81, "charge_correction_in_that_eV": 1.58, "film's_bonds_changed": {"broken": {"Zr–O": 9}, "made": {"Zr–O": 9}}, "neighbours_Å": "O 1.84, O 1.88, O 1.93, O 1.99, O 2.10, O 2.32", "guest's_Bader_charge_e": 2.55, "cell's_moment_μB": 2.0, "guest's_Hirshfeld_moment_μB": 1.35, "highest_filled_level": {"over_the_film's_valence_edge_eV": 0.83, "share_on_the_guest": 0.5}, "lowest_empty_level": {"over_the_film's_valence_edge_eV": 2.19, "share_on_the_guest": 0.51}, "atoms_within_3.6_Å_of_the_guest_xyz": "O -1.62 -0.52 0.71; O -0.72 1.59 -0.71; O 1.37 -1.19 -0.67; O 0.64 0.59 1.79; O -0.90 -0.83 -1.70; O 1.82 1.39 -0.39; O 0.24 -2.15 1.97; Zr -2.87 -0.31 -1.20; Zr 0.66 -0.86 -2.99; Zr 2.21 2.01 1.56; O 0.32 3.16 1.22; O 2.19 0.40 -2.65; Zr 3.38 -0.04 -0.86; Zr 0.58 -0.75 3.37; Zr -1.78 2.95 0.63; Zr 1.32 2.32 -2.31"}, "cell 3": {"from_its_crystal_eV": 0.7, "charge_correction_in_that_eV": 1.11, "film's_bonds_changed": {"broken": {"Zr–O": 19}, "made": {"Zr–O": 20}}, "neighbours_Å": "O 1.88, O 1.95, O 1.97, O 2.00, O 2.01, O 2.12", "guest's_Bader_charge_e": 2.56, "cell's_moment_μB": 2.0, "guest's_Hirshfeld_moment_μB": 1.41, "highest_filled_level": {"over_the_film's_valence_edge_eV": 0.63, "share_on_the_guest": 0.52}, "lowest_empty_level": {"over_the_film's_valence_edge_eV": 1.56, "share_on_the_guest": 0.53}, "atoms_within_3.6_Å_of_the_guest_xyz": "O -0.56 -0.15 -1.79; O 1.06 0.17 1.62; O -1.49 0.57 1.15; O -0.56 -1.78 0.74; O 1.58 -0.96 -0.78; O 0.33 2.00 -0.60; Zr -1.50 1.86 -1.88; Zr 0.67 -1.95 -2.42; Zr -0.23 1.39 2.88; Zr -2.37 -1.32 1.92; O -3.13 0.66 -1.44; Zr 0.92 -2.06 2.77"}}}, "+6": {"mean_from_its_crystal_eV": {"r²SCAN": 2.29, "r²SCAN+rVV10": 2.17, "PBEsol": 2.32}, "mean_from_the_free_atom_eV": {"r²SCAN": -5.21, "r²SCAN+rVV10": -5.79, "PBEsol": -6.46, "HSE06": -5.31, "DD-PBE0": -5.29}, "r²SCAN_lowest_sites": {"cell 1": {"charge_correction_in_that_eV": 2.38, "film's_bonds_changed": {"broken": {"Zr–O": 9}, "made": {"Zr–O": 7}}, "neighbours_Å": "O 1.85, O 1.88, O 1.91, O 1.92, O 2.00, O 2.05", "guest's_Bader_charge_e": 2.83, "cell's_moment_μB": 1.0, "guest's_Hirshfeld_moment_μB": 0.7, "highest_filled_level": {"over_the_film's_valence_edge_eV": 0.3, "share_on_the_guest": 0.5}, "lowest_empty_level": {"over_the_film's_valence_edge_eV": 1.29, "share_on_the_guest": 0.51}, "atoms_within_3.6_Å_of_the_guest_xyz": "O 0.66 -1.20 1.25; O 1.71 0.40 -0.66; O 0.35 1.38 1.26; O -0.48 0.61 -1.75; O -1.93 0.30 0.42; O -0.26 -1.77 -0.99; Zr -0.87 -1.23 -2.87; Zr -1.62 1.47 2.46; Zr 1.12 -3.11 -0.25; Zr 1.69 0.13 2.86; Zr 1.68 0.99 -2.73; Zr 2.38 2.47 0.22; O -2.42 -2.25 1.34; O 1.53 2.76 -1.69"}, "cell 2": {"from_its_crystal_eV": 1.76, "charge_correction_in_that_eV": 2.26, "film's_bonds_changed": {"broken": {"Zr–O": 10}, "made": {"Zr–O": 9}}, "neighbours_Å": "O 1.79, O 1.82, O 1.85, O 1.89, O 2.10, O 2.37", "guest's_Bader_charge_e": 2.83, "cell's_moment_μB": 1.0, "guest's_Hirshfeld_moment_μB": 0.67, "highest_filled_level": {"over_the_film's_valence_edge_eV": 0.14, "share_on_the_guest": 0.49}, "lowest_empty_level": {"over_the_film's_valence_edge_eV": 1.21, "share_on_the_guest": 0.49}, "atoms_within_3.6_Å_of_the_guest_xyz": "O -0.69 1.53 -0.62; O -1.59 -0.58 0.65; O 1.33 -1.16 -0.55; O 0.63 0.55 1.69; O -0.89 -0.82 -1.72; O 1.85 1.42 -0.43; O 0.27 -2.16 1.98; Zr -2.90 -0.35 -1.25; Zr 0.62 -0.86 -3.06; O 0.30 3.15 1.20; Zr 2.24 2.03 1.53; O 2.16 0.37 -2.66; Zr 3.40 -0.02 -0.89; Zr 0.58 -0.79 3.39; Zr -1.84 3.00 0.65; Zr 1.35 2.33 -2.36"}, "cell 3": {"from_its_crystal_eV": 1.82, "charge_correction_in_that_eV": 1.76, "film's_bonds_changed": {"broken": {"Zr–O": 20}, "made": {"Zr–O": 20}}, "neighbours_Å": "O 1.81, O 1.88, O 1.93, O 1.96, O 1.99, O 2.01", "guest's_Bader_charge_e": 2.86, "cell's_moment_μB": 1.0, "guest's_Hirshfeld_moment_μB": 0.68, "highest_filled_level": {"over_the_film's_valence_edge_eV": 0.34, "share_on_the_guest": 0.48}, "lowest_empty_level": {"over_the_film's_valence_edge_eV": 1.0, "share_on_the_guest": 0.51}, "atoms_within_3.6_Å_of_the_guest_xyz": "O -0.70 -0.29 -1.64; O 1.06 0.18 1.54; O -1.47 0.57 1.11; O 0.29 1.85 -0.58; O 1.55 -0.96 -0.80; O -0.56 -1.79 0.74; Zr -1.58 1.86 -1.89; Zr -0.25 1.38 2.88; Zr 0.67 -2.00 -2.43; Zr -2.39 -1.35 1.93; O -3.18 0.66 -1.43; Zr 0.89 -2.09 2.79"}}}}, "doubts": ["Some of these results are doubtful; see the notes after them."], "notes_on_the_results": {"doubts": ["At charge +1 in cell 1, the program questions the state or energy in HSE06 and DD-PBE0 (unconfirmed_nonmagnetic_state).", "At charge +1 in cell 2, the program questions the state or energy in HSE06 and DD-PBE0 (unconfirmed_nonmagnetic_state).", "At charge +2 in cell 2, the charge may only just stay at the guest, as it didn't in the search's first look, which can have been at another site.", "At charge +2, the cells' sites rank quite differently in PBEsol and HSE06 than in r²SCAN, so the mean there is probably too high, and its levels unsure."]}, "run_times": ["the guest's starting places, by geometry alone, 3 runs: 6 to 8 s each on 4 vCPUs (AMD EPYC 9755).", "relaxations with a learned potential, and not DFT, 42 runs (109 atoms): 3 to 20 s each on one shared H100.", "relaxations at each charge, in r²SCAN at the searches' cutoff, in our DFT code, 3 runs (109 atoms): 314 to 403 s each on one H100.", "relaxations at each charge, in r²SCAN at the searches' cutoff, in our DFT code, 21 runs (109 atoms): 676 to 2,892 s each on 4 vCPUs (AMD EPYC 9755).", "single points in r²SCAN, then r²SCAN+rVV10, then PBEsol, with the search for lower states, in our DFT code, 24 runs (108 to 109 atoms): 92 to 752 s each on 8 vCPUs (AMD EPYC, AMD EPYC 9755).", "single points in HSE06, then DD-PBE0, with the search for lower states, in our DFT code, 3 runs (108 atoms): 14 to 18 s each on one H200.", "relaxations of the film with the guest taken out, in r²SCAN at the searches' cutoff, in our DFT code, 14 runs (108 atoms): 146 to 1,139 s each on 4 vCPUs (AMD EPYC 9755).", "single points in r²SCAN, with the search for lower states, in our DFT code, 16 runs (108 atoms): 79 to 674 s each on 8 vCPUs (AMD EPYC 9755).", "single points in HSE06, then DD-PBE0, with the search for lower states, in our DFT code, 21 runs (109 atoms): 28 to 101 s each on one H100.", "the free atom in r²SCAN, in our DFT code (1 atoms): 25 s on 8 vCPUs (AMD EPYC).", "the free atom in r²SCAN+rVV10, in our DFT code (1 atoms): 38 s on 8 vCPUs (AMD EPYC).", "the free atom in PBEsol, in our DFT code (1 atoms): 18 s on 8 vCPUs (AMD EPYC).", "the free atom in HSE06, in our DFT code (1 atoms): 29 s on 8 vCPUs (AMD EPYC).", "the free atom in DD-PBE0, in our DFT code (1 atoms): 40 s on 8 vCPUs (AMD EPYC 9755).", "the guest's own crystal, relaxed in r²SCAN, in our DFT code (2 atoms): 18 s on 8 vCPUs (AMD EPYC).", "the guest's own crystal, relaxed in r²SCAN+rVV10, in our DFT code (2 atoms): 19 s on 8 vCPUs (AMD EPYC).", "the guest's own crystal, relaxed in PBEsol, in our DFT code (2 atoms): 13 s on 8 vCPUs (AMD EPYC)."]}